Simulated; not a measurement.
{"formula": "La10Ge3P3", "space_group": "P-62m", "property": "relaxed structure and formation energy", "method": {"name": "r²SCAN", "program": "dft", "known_error": "On alloys and other crystals with few anions or none in our tests, it missed measured formation enthalpies by 0.05 eV per atom and volumes by 1.5% on average. Its competing phases and elements may have used any of our builds. Put on one zero, their energies agreed within 0.13 meV per atom in nine of ten, but about one magnetic run in fifty ended in another state."}, "notes": ["A learned potential took the relaxation's first steps, and DFT finished it. No distortion of lower symmetry was looked for, except any that an order of spins or orbitals brings, so the crystal may be unstable against one.", "The hull is built from a list of measured and predicted phases of these elements, in the same method. Most of those were relaxed by a learned potential and then loosely by DFT, which in a few left the potential's cell as it was.", "The states at the Fermi level are averaged over about 0.1 eV.", "A label such as La1 counts that element's sites, in the structure's order.", "The formation energy is relative to double hcp La, diamond Ge and black P (measured enthalpies usually start from red P or else from white P, which lies higher).", "Our list of phases has no other structure of this formula, so none was compared."], "caution": "Some of these results are doubtful; see the notes after them.", "values": {"formation_energy_eV_per_atom": -1.025, "energy_above_hull_meV_per_atom": 99, "cohesive_energy_eV_per_atom": 4.84, "band_gap_eV": 0.0, "states_at_fermi_level_per_eV_per_atom": 0.98, "unenhanced_sommerfeld_coefficient_mJ_per_K2_per_mol_of_atoms": 2.3, "density_g_per_cm3": 6.11, "volume_Å3_per_atom": 28.86, "magnetic_order": "none", "kind_of_order_is_decided_in_this_method": false, "list_of_orders": [{"order": "parallel spins (0.3 μB on La)", "energy_meV_per_magnetic_atom": 0}, {"order": "spins opposed in 1/3 of the La3–La3 pairs at 5.19 Å (0.3 μB on La)", "energy_meV_per_magnetic_atom": 9.9}, {"order": "spins opposed in 2/3 of the La3–La3 pairs at 5.19 Å (0.2 μB on La)", "energy_meV_per_magnetic_atom": 16.2}, {"order": "no moments", "energy_meV_per_magnetic_atom": 21}], "dimensions_of_bonding": 3, "is_polar": false, "nearest_neighbours_Å": {"La–P": 2.99, "La–Ge": 3.04, "La–La": 3.09}, "neighbours": {"La1": "3 Ge (2 at 3.04 and 1 at 3.21 Å), 2 P at 3.49 Å and 10 La (4 at 3.82, 2 at 4.00 and 4 at 4.02 Å)", "La2": "3 P (2 at 2.99 and 1 at 3.32 Å), 2 Ge at 3.53 Å and 10 La (4 at 3.75, 2 at 3.89 and 4 at 4.02 Å)", "La3": "8 La (1 at 3.09 and 7 at 3.54 to 3.82 Å), 3 P at 3.20 Å and 3 Ge at 3.30 Å", "Ge": "9 La at 3.04 to 3.53 Å", "P": "9 La at 2.99 to 3.49 Å"}, "lowest_mixture_of_other_formulas": [{"formula": "La7Ge3", "space_group": "P6_3mc", "share_of_atoms": 0.531, "formation_energy_eV_per_atom": -0.696, "structure_is_from": "Alexandria"}, {"formula": "La7GeP5", "space_group": "Cmcm", "share_of_atoms": 0.366, "formation_energy_eV_per_atom": -1.592, "structure_is_from": "Alexandria"}, {"formula": "La6P5", "space_group": "C2/m", "share_of_atoms": 0.103, "formation_energy_eV_per_atom": -1.673, "structure_is_from": "Alexandria"}], "energy_above_that_mixture_meV_per_atom": 99}, "structure": {"cell": {"a": 8.965, "c": 6.634}, "sites": [["La", "3f", 0.2574, 0, 0], ["La", "3g", 0.7496, 0, 0.5], ["La", "4h", "1/3", "2/3", 0.2669], ["Ge", "3f", 0.6151, 0, 0], ["P", "3g", 0.3791, 0, 0.5]], "relaxed_in": "r²SCAN", "before_relaxation": {"source": "a calculated one from the Alexandria database", "space_group": "P-62m", "cell": {"a": 8.958, "c": 6.595}, "sites": [["La", "3f", 0.2592, 0, 0], ["La", "3g", 0.7481, 0, 0.5], ["La", "4h", "1/3", "2/3", 0.267], ["Ge", "3f", 0.615, 0, 0], ["P", "3g", 0.3787, 0, 0.5]]}}, "notes_on_the_results": {"notes": ["Through its 2 P, La1 shares corners with 16 La (La–P–La 69 to 144°). Through its 3 P, La2 shares edges with 4 La, and corners with 16 La (La–P–La 76 to 141°). Through its 3 P, La3 shares a face with 1 La, edges with 3 La, and corners with 15 La (La–P–La 69 to 141°). That count leaves out Ge.", "The magnetic order is undecided, since the lowest states are too close to rank with confidence. One of them has a net moment of 4.1 μB per formula unit, and the values are for another.", "This is the lowest state found from 17 collinear starts. The list's distances and energies, per magnetic atom, are from rougher runs with fewer k-points, on the structure relaxed from parallel spins. With the two compared states relaxed and with the full k-points, this state lies 1.5 meV per magnetic atom below parallel spins. The atoms that count as magnetic here are 2/5 of the La."]}, "run_times": {"relaxation_and_ground_state": ["The learned potential PET-MAD, first guess at the structure, which DFT may not use (16 atoms): 11 s on 4 vCPUs (AMD EPYC).", "r²SCAN single point, 2 runs (16 atoms): 28 s (150 k-points, light settings) and 50 s (36 k-points, spin-polarised) on 4 vCPUs (AMD EPYC).", "r²SCAN single point, 30 runs: from 17 s (16 atoms, 288 k-points) to 5.2 min (32 atoms, 108 k-points, spin-polarised, light settings) on 16 vCPUs, summing to 42 min.", "r²SCAN relaxation, 9 runs: from 28 s (16 atoms, 150 k-points, 7 steps) to 6.8 min (32 atoms, 48 k-points, spin-polarised, 12 steps) on 16 vCPUs, summing to 35 min.", "r²SCAN single point, 5 runs (spin-polarised, light settings): from 69 s (16 atoms, 150 k-points) to 14 min (32 atoms, 108 k-points) on 16 vCPUs, summing to 26 min.", "r²SCAN single point with band energies (16 atoms, 150 k-points, bands at 68 k-points): 41 s on 16 vCPUs (AMD EPYC).", "Together these used 28 vCPU-hours."]}}